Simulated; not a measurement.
{"formula": "KRhNpS3", "space_group": "Cmcm", "property": "band gap", "method": {"name": "HSE06, without phonons or spin–orbit coupling", "program": "dft", "known_error": "We have no test on such magnets, and in our tests on four magnetic dioxides of actinides HSE06 missed the measured gap by 0.3 eV on average."}, "notes": ["Whether the gap is direct is judged in the zone of the magnetic cell, which is twice as large as the crystal's primitive cell and folds its bands.", "HSE06 with spin–orbit coupling isn't set up here for magnets.", "Spin–orbit coupling, which is left out, splits a partly filled f shell, and may change this gap markedly.", "The remaining notes are on the crystal's structure and ground state.", "A partly filled 5f shell has several states in r²SCAN, and a calculation can end in one that is up to 0.1 eV per atom above the lowest, with another gap and another ranking of the magnetic orders.", "The ground state's moments on neptunium are the spins alone, without the orbital moments that spin–orbit coupling brings. The real moments on neptunium, and their order, may be quite different, or they may vanish.", "r²SCAN puts the filled 5f levels of neptunium too high and the empty ones too low, so the real gap may be much wider than r²SCAN's.", "The ground state's two gaps alone don't show whether spin–orbit coupling has inverted the bands.", "r²SCAN can choose the wrong magnetic order, or give one to a crystal that really has none."], "caution": "The crystal's structure or ground state is in some doubt; see the notes after the results.", "values": {"band_gap_eV": 0.94, "gap_type": "indirect", "least_direct_gap_eV": 1.16, "band_gap_with_spin_orbit_eV": null}, "structure": {"cell": {"a": 3.964, "b": 13.706, "c": 10.508}, "sites": [["K", "4c", 0, 0.2652, 0.25], ["Rh", "4c", 0, 0.5458, 0.25], ["Np", "4a", 0, 0, 0], ["S", "4c", 0, 0.958, 0.25], ["S", "8f", 0, 0.3703, 0.5526]], "relaxed_in": "r²SCAN", "starting_structure": "a calculated one from the Open Quantum Materials Database"}, "ground_state": {"method": "r²SCAN", "program": "dft", "energy_above_hull_meV_per_atom": 122, "band_gap_eV": 0.18, "band_gap_with_spin_orbit_eV": 0.11, "magnetic_order": "antiferromagnetic"}, "notes_on_the_results": {"notes": ["The remaining notes are on the crystal's structure and ground state.", "In its magnetic order, a distortion shifts atoms by up to 0.01 Å, which is averaged out in the structure that is given."]}, "run_times": {"this_property": ["HSE06 single point with band energies, 2 runs (24 atoms, 12 k-points, bands at 10 k-points, spin-polarised): 34 to 47 min each on 16 vCPUs (Intel Xeon).", "PBEsol+U single point, 2 runs (24 atoms, 6 k-points, spin-polarised): 23 s to 7.8 min each on 4 vCPUs (Intel Xeon).", "PBEsol+U search for the lowest filling of the orbitals (24 atoms, 6 k-points, spin-polarised, light settings): 6.4 min on 4 vCPUs (Intel Xeon).", "Together these used 23 vCPU-hours."]}}